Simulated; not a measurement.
{"formula": "NaIO3", "space_group": "Pnma", "property": "electric field gradients and quadrupole couplings", "method": {"name": "r²SCAN", "program": "dft", "known_error": "In our tests on 74 crystals, 83 quadrupole couplings of various elements lay typically 10% from the measured ones, and within 25% four times in five, though small ones can be far off."}, "notes": ["The gradients are for atoms at rest. Vzz is the tensor's principal value of largest size. A coupling is the size of eQVzz/h, for the isotope's tabulated quadrupole moment Q (Stone, IAEA, INDC(NDS)-0833, 2021). A site's number counts its element's sites in the structure's order.", "Spin–orbit coupling is left out, which can move the gradients at and beside I. In our tests it moved some heavy elements' by next to nothing, and Bi's in Bi₂Se₃ by over half.", "The remaining notes are on the crystal's structure and ground state.", "The gap in r²SCAN is typically 20 to 30% too narrow, by our tests."], "values": {"sites": {"Na": {"Vzz_1e21_V_per_m2": 0.65, "asymmetry": 0.45, "isotope": "23Na", "quadrupole_coupling_size_MHz": 1.63, "highest_NQR_line_MHz": 0.842}, "I": {"Vzz_1e21_V_per_m2": -54.0, "asymmetry": 0.07, "Vzz_axis": "at 62° to its shortest bond (to O)", "isotope": "127I", "quadrupole_coupling_size_MHz": 898, "highest_NQR_line_MHz": 269}, "O1": {"Vzz_1e21_V_per_m2": 14.5, "asymmetry": 0.13, "isotope": "17O", "quadrupole_coupling_size_MHz": 8.99, "highest_NQR_line_MHz": 2.69}, "O2": {"Vzz_1e21_V_per_m2": 14.1, "asymmetry": 0.1, "isotope": "17O", "quadrupole_coupling_size_MHz": 8.73, "highest_NQR_line_MHz": 2.61}}}, "structure": {"cell": {"a": 6.4, "b": 8.066, "c": 5.726}, "sites": [["Na", "4a", 0, 0, 0], ["I", "4c", 0.0108, 0.25, 0.4887], ["O", "4c", 0.0938, 0.25, 0.7904], ["O", "8d", 0.1654, 0.0823, 0.3643]], "relaxed_in": "r²SCAN", "starting_structure": "a measured one from the Crystallography Open Database"}, "ground_state": {"method": "r²SCAN", "program": "dft", "energy_above_hull_meV_per_atom": 0, "magnetic_order": "none"}, "notes_on_the_results": {"notes": ["Among the atoms of I, Vzz lies along 2 different directions.", "By Löwdin's projections, I's p orbital along the axis of Vzz holds 1.19 electrons, and the two across it 0.85 each on average. These counts move charge from anions to cations, so they compare only between sites with like neighbours, and to about 0.03 electron. In our tests such counts followed large changes of a gradient, but not always those of about 10%."]}, "run_times": {"this_property": ["r²SCAN single point with electric field gradients (20 atoms, 144 k-points): 20 s on 4 vCPUs (AMD EPYC).", "r²SCAN single point (20 atoms, 144 k-points): 32 s on 4 vCPUs (AMD EPYC).", "Together these used 3.5 vCPU-minutes."]}}